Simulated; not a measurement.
{"formula": "InN", "space_group": "P6_3mc", "property": "a dopant's or impurity's charge states, levels and formation energy", "of": {"defect": "Li on In's site"}, "series": ["Guests on In's site in InN (P6_3mc)", "Li on In's site in different crystals"], "results": {"r²SCAN": {"method": {"name": "r²SCAN supercell at one k-point, searched from several starting structures in PBEsol, corrected for its size, and set against HSE06's band edges, with the energies of the states that are stable or nearly so from a larger supercell of 140 atoms at four k-points", "program": "VASP 6.6.1 for the supercells and the alignment of the band edges, and our DFT code for the host's permittivities, gap in HSE06 and competing phases, with our own scripts for the search, the relaxations and the size correction", "known_error": "As it's run here, against 16 measured levels of s and p elements on a site (12 in Si or Ge), this method was 0.09 eV off on average, or 7% of the gap (34% at worst), where guessing mid-gap is 31% off. That passed our mark. It gave no value for 2 more. For impurities of all sorts it missed our pass mark in Ge, since it lacked over a fifth of the levels and it often mistook the change from one guest to another: 29 levels were 24% of the gap off on average, and mostly too high. The tests of the method as it's run here weren't blind: the calculation, and our rules for which values count, were refined after results on those cases had been seen, though nothing was fitted to them. Formation energies were checked only for 8 interstitial 3d metals in Si, and were 0.43 eV (16%) from measured ones on average, and mostly too low.", "formation_energies": "They are VASP's, all lowered by 0.14 eV, which is our DFT code's difference from it on single points at a charge of +2, each with its own elements. That is because VASP's PAW files here are lighter."}, "values": {"host_band_gap_in_HSE06_eV": 0.68, "stable_charges": [2, 1, 0], "transition_levels": [{"charges": "+2/+1", "rests_on": "a hydrogen-like model with r²SCAN's band mass", "above_valence_band_eV": 0.66, "below_conduction_band_eV": 0.02, "kind": "shallow donor"}, {"charges": "+1/0", "rests_on": "a hydrogen-like model with r²SCAN's band mass", "above_valence_band_eV": 0.67, "below_conduction_band_eV": 0.01, "kind": "shallow donor"}], "formation_energy_with_fermi_level_at_valence_band_top_eV": {"+2": 2.09, "+1": 2.75, "0": 3.42, "-2": 5.46}, "formation_energy_with_fermi_level_in_mid_gap_eV": 2.77, "growth_for_these_energies": {"chemical_potentials_from_elements_at_0_K_eV": {"Li": -0.88, "In": 0.0}, "in_equilibrium_with": ["elemental In", "solid LiInN (structure from our own calculations)"]}}, "bader_charges": {"method": "Bader's partition of r²SCAN's density in our DFT code, on VASP's structures and spins, in units of e. They are usually much smaller than formal charges.", "by_the_cell's_charge": {"+2": {"guest": 0.88, "atom_that_it_replaces": 1.56, "nearest_neighbours": [{"element": "N", "count": 3, "mean_charge": -1.06, "in_the_perfect_crystal": -1.55}]}}}, "second_code": {"method": "Our DFT code repeated the stable states in r²SCAN as single points on VASP's structures and spins, with its own PAW files and its own energies of the elements. It then searched each for a lower electronic state, with the spin free and the atoms held. The structures, the band edges, any change in a larger supercell and any hydrogen-like estimate are taken from the first calculation, so those aren't checked.", "formation_energy_from_the_elements_in_mid_gap": {"VASP_eV": 2.03, "dft_eV": 1.89, "difference_as_percent": -6.7}, "search_by_charge": {"+2": "It found no state more than 0.05 eV lower."}}}, "HSE06": {"method": {"name": "HSE06 supercell at one k-point, with the atoms relaxed from where r²SCAN left them after a search in PBEsol, and corrected for its size, with r²SCAN's changes of energy in a larger supercell of 140 atoms at four k-points", "program": "Our DFT code, after the semilocal runs in VASP 6.6.1, with our own scripts for the search, the relaxations and the size correction", "known_error": "As it's run here, against 18 measured levels of s and p elements on a site (13 in Si or Ge), this method was 0.08 eV off on average, or 9% of the gap (36% at worst), and mostly too high, where guessing mid-gap is 32% off. That passed our mark. For impurities of all sorts it missed our pass mark in Ge, since it lacked over a fifth of the levels and it often mistook the change from one guest to another: 30 levels were 24% of the gap off on average, and mostly too high. The tests of the method as it's run here weren't blind: the calculation, and our rules for which values count, were refined after results on those cases had been seen, though nothing was fitted to them."}, "values": {"host_band_gap_eV": 0.68, "stable_charges": [2, 1, 0], "transition_levels": [{"charges": "+2/+1", "rests_on": "a hydrogen-like model with r²SCAN's band mass", "above_valence_band_eV": 0.66, "below_conduction_band_eV": 0.02, "kind": "shallow donor"}, {"charges": "+1/0", "rests_on": "a hydrogen-like model with r²SCAN's band mass", "above_valence_band_eV": 0.68, "below_conduction_band_eV": 0.0, "kind": "shallow donor"}]}}, "DD-RSH-CAM": {"method": {"name": "DD-RSH-CAM supercell at one k-point, with the atoms relaxed from where r²SCAN left them after a search in PBEsol, and corrected for its size, with r²SCAN's changes of energy in a larger supercell of 140 atoms at four k-points", "program": "Our DFT code, after the semilocal runs in VASP 6.6.1, with our own scripts for the search, the relaxations and the size correction", "known_error": "As it's run here, against 16 measured levels of s and p elements on a site (13 in Si or Ge), this method was 0.10 eV off on average, or 10% of the gap (42% at worst), and mostly too high, where guessing mid-gap is 31% off. That passed our mark. It gave no value for 2 more. For impurities of all sorts it missed our pass mark in Ge, since it lacked over a fifth of the levels and it often mistook the change from one guest to another: 30 levels were 23% of the gap off on average, and mostly too high. The tests of the method as it's run here weren't blind: the calculation, and our rules for which values count, were refined after results on those cases had been seen, though nothing was fitted to them."}, "values": {"host_band_gap_eV": 0.68, "stable_charges": [2, 1, 0], "transition_levels": [{"charges": "+2/+1", "rests_on": "a hydrogen-like model with r²SCAN's band mass", "above_valence_band_eV": 0.66, "below_conduction_band_eV": 0.02, "kind": "shallow donor"}, {"charges": "+1/0", "rests_on": "a hydrogen-like model with r²SCAN's band mass", "above_valence_band_eV": 0.68, "below_conduction_band_eV": 0.0, "kind": "shallow donor"}]}}}, "agreement": "The functionals r²SCAN, HSE06 and DD-RSH-CAM agree that this defect can turn positive (a donor level), and that it is stable at a charge of +2, +1 and 0. A level counts here however deep it is, and needn't dope the crystal. Of the levels that can be compared, (+1/0) differs most: r²SCAN, HSE06 and DD-RSH-CAM make it shallow by the same hydrogen-like model, and differ by 1% of the gap. These results aren't independent: the hybrids start from r²SCAN's structures and spins, or from each other's, and try no other charge, and r²SCAN takes HSE06's band edges.", "formation_energy_from_the_elements_in_mid_gap": {"about": "The guest comes from its element at 0 K, and any atom that it replaces returns to its own, so no compound limits their chemical potentials. The Fermi level is in the middle of HSE06's gap, and each method has its own lowest charge there. The elements have r²SCAN's structures and magnetic orders in each method, but for weak moments and moves worth under 0.05 eV, and any change that r²SCAN found in a larger supercell is added in each. Unless it's noted otherwise, the r²SCAN and rev-vdW-DF2 values are VASP's, shifted by our DFT code's difference from it on single points in r²SCAN. The HSE06 value comes from the same code and supercells as its levels, with no dispersion forces. The rev-vdW-DF2 value comes from single points in VASP on r²SCAN's structures and spins, at each charge within 0.5 eV of the lowest in r²SCAN. HSE06's and rev-vdW-DF2's formation energies haven't been checked against measurements.", "r²SCAN": {"program": "VASP, shifted towards our DFT code", "charge": 2, "energy_eV": 1.89}, "HSE06": {"program": "our DFT code", "charge": 2, "energy_eV": 1.77, "by_charge_with_fermi_level_at_valence_band_top_eV": {"+2": 1.09}}, "rev-vdW-DF2": {"program": "VASP, shifted towards our DFT code", "charge": 2, "energy_eV": 1.28}, "agreement": {"on_the_sign": "they agree", "spread_eV": 0.61, "spread_as_percent_of_the_mean_size": 37}}, "explaining_quantities": {"about": "These are for the first supercell, and the charges that came out stable, except those whose energy is only an estimate. Each functional relaxes from the last one's structure, and stops once it's predicted to gain under 8 meV more (16 in r²SCAN, after its first step), so distances may be a few hundredths of an Å off its own minimum, or still the last one's. One k-point can split bonds that should be equal, by as much as 6% for a soft centre in a narrow gap, and so a splitting of that size doesn't show a real distortion. A guest's move off its site may be false too. Orbitals are Kohn–Sham ones at the supercell's one k-point, which misses the band edges, and count from that functional's own valence-band top with no correction for the cell's charge, so they aren't transition levels. The nearest atoms needn't all be bonded.", "host_band_edges_on_r²SCAN's_structure_with_the_mean_potentials_aligned": {"r²SCAN": {"valence_band_top_eV": 0.0, "conduction_band_bottom_eV": 0.08}, "HSE06": {"valence_band_top_eV": -0.49, "conduction_band_bottom_eV": 0.19}}, "host_static_permittivity_in_HSE06_principal_values": [12.0, 12.0, 13.5], "r²SCAN": {"moments_and_shares": "within VASP's atomic spheres", "nearest_atoms_of_the_replaced_atom_Å": {"N": [2.16, 2.16, 2.16, 2.17]}, "by_charge": {"+2": {"nearest_atoms_Å": {"N": [1.89, 1.98, 1.99, 2.48]}, "guest_off_its_site_Å": 1.01, "largest_move_of_a_host_atom_Å": 2.5, "the_cell's_moment_μB": 0, "highest_filled_orbital": {"eV": -0.02, "percent_on_the_guest": 1}, "lowest_empty_orbital": {"eV": 1.07, "percent_on_the_guest": 0}}}}, "HSE06": {"moments_and_shares": "Hirshfeld's and Voronoi's, in our DFT code", "nearest_atoms_of_the_replaced_atom_Å": {"N": [2.16, 2.16, 2.16, 2.17]}, "by_charge": {"+2": {"nearest_atoms_Å": {"N": [1.9, 1.94, 1.95, 2.52]}, "guest_off_its_site_Å": 1.01, "largest_move_of_a_host_atom_Å": 2.47, "the_cell's_moment_μB": 0, "highest_filled_orbital": {"eV": 0.2, "percent_on_the_guest": 3}, "lowest_empty_orbital": {"eV": 1.89, "percent_on_the_guest": 1}}}}, "DD-RSH-CAM": {"moments_and_shares": "Hirshfeld's and Voronoi's, in our DFT code", "nearest_atoms_of_the_replaced_atom_Å": {"N": [2.16, 2.16, 2.16, 2.17]}, "by_charge": {"+2": {"nearest_atoms_Å": {"N": [1.9, 1.93, 1.94, 2.53]}, "guest_off_its_site_Å": 1.0, "largest_move_of_a_host_atom_Å": 2.48, "the_cell's_moment_μB": 0, "highest_filled_orbital": {"eV": 0.29, "percent_on_the_guest": 3}, "lowest_empty_orbital": {"eV": 2.13, "percent_on_the_guest": 1}}}}}, "structure": {"host": {"relaxed_in": "r²SCAN", "relaxed_by": "our DFT code", "cell": {"a": 3.547, "c": 5.722}, "sites": [["In", "2b", "1/3", "2/3", 0], ["N", "2b", "1/3", "2/3", 0.3794]], "starting_structure": "a measured one from the Crystallography Open Database"}, "defect_in_r²SCAN": {"supercell_vectors_Å": [[10.642, 0.0, 0.0], [5.321, 9.217, 0.0], [0.0, 0.0, 11.444]], "the_16_nearest_atoms_from_the_guest_by_charge_Å": {"+2": [["N", 0.36, -0.16, 1.85], ["N", -1.57, -1.19, 0.22], ["N", 0.24, 1.96, 0.23], ["N", 0.27, -0.15, -2.46], ["In", 0.26, 1.97, -1.91], ["In", -1.58, -1.21, -1.91], ["N", 0.25, -0.11, 2.99], ["In", 2.06, -1.2, -1.83], ["In", -3.27, -0.15, 0.93], ["In", -1.52, 2.91, 0.93], ["In", -1.51, -3.17, 0.93], ["In", 1.99, 2.9, 0.93], ["N", -3.31, 1.9, 0.29], ["In", 2.05, -3.13, 0.89], ["In", 3.74, -0.21, 0.9], ["N", -1.55, 2.94, -2.58]]}}}, "notes": {"on all the methods": ["Charges from +2 to −2 were calculated, in a supercell of 72 atoms whose images lie 10.6 Å apart. There, at one mean-value k-point, away from Γ, VASP relaxed 54 defect structures with PBEsol, and then, with r²SCAN, the best at each charge that the defect held. A relaxation stops, often at its first step in the second functional, once it is predicted to gain under 4 meV more in the first or 8 meV in the second (16 after its first step), and that gain is counted. One that runs out of steps may have up to 50 meV left. The size correction (after Kumagai and Oba) uses a static permittivity of 12.0 to 13.5 by axis, from our DFT code's perturbation theory with HSE06. That permittivity may not be converged. Of the structures in PBEsol, 24 began from random distortions, at charges of +2 and +1, and 24 of these came to no usable end. Where PBEsol left other forms near the best there, the lowest few were relaxed in r²SCAN too. Last, four in PBEsol began from the best structure of a nearby charge. That stage found no clearly lower state that is counted.", "This Li has no valence electron left to give once the defect's charge is −2, so at +2 the further holes are on the host's atoms.", "With so narrow a gap in r²SCAN the bands are far from parabolic, so the band mass is rough, and so is a shallow level's depth.", "Only the nearest neighbours are listed, so longer bonds may be left out.", "Every value leaves out spin–orbit coupling.", "The host was relaxed with its symmetry kept. On a coarser k-mesh that both codes took, VASP's gap with the supercell's PAW files differs from our DFT code's in HSE06 by −0.010 eV (−1.4%), and in DD-RSH-CAM by +0.002 eV (+0.3%).", "DD-RSH-CAM's share of exact exchange comes from the electronic permittivity in HSE06, since r²SCAN nearly closes the gap, and wasn't made self-consistent. Fitted to the screening in the random-phase approximation on r²SCAN's bands, its inverse range is 1.35 Å⁻¹.", "The search can still miss a lower structure. In 91 settled defects of a random sample, twelve further random starting structures at each charge that they held lowered the least energy at some Fermi level by over 0.1 eV in 11, in r²SCAN's first supercell. The median of those falls was 0.4 eV (17% of the gap), and the largest 1.9 eV. Counting unstable charges too, 27 of 424 states fell by over 0.1 eV. This record's values include no such further random structures.", "To scale any error here, 0.1 eV is 15% of this crystal's gap in HSE06. The tests and other runs of ours that the methods' notes cite mostly used earlier builds of the programs."], "on r²SCAN": ["Aligned by the mean electrostatic potential, HSE06's valence-band top lies 0.49 eV below r²SCAN's, and its conduction-band bottom 0.11 eV above r²SCAN's, whose gap is 0.08 eV with the supercell's settings. Unless it is said below, a deep level stays put while those edges move, so its depth changes by that edge's shift.", "With r²SCAN, VASP also relaxed the states that are stable or nearly so in a larger supercell, of 140 atoms whose images lie 13.6 Å apart, and corrected them likewise. That changed their energies by +0.08 eV at +2 and +0.14 eV at +1. In that cell they and the perfect crystal were last relaxed with four k-points in place of one, which by itself changed their energies by up to 0.02 eV. The results include those changes, while the structures are the first cell's. Any other charge takes the change of the nearest one that was repeated. Counting from the valence-band top, the first cell alone gave (+2/+1) shallow, about 0.021 eV from the conduction-band bottom by a hydrogen-like model; (+1/0) shallow, under 0.01 eV from the conduction-band bottom by a hydrogen-like model.", "The level (+2/+1) is shallow: no deeper state of its electron was found by a search that began in PBEsol, and a hydrogen-like model with a calculated band mass of 0.062 free-electron masses binds it by roughly 0.021 eV. The level (+1/0) is shallow: no deeper state of its electron was found by a search that began in PBEsol, and a hydrogen-like model with a calculated band mass of 0.062 free-electron masses binds it by under 0.01 eV. No negative state was found to be stable in the gap (though the crossing (+2/−2) lies only 0.16 eV inside the conduction band).", "At a charge of +2, it has 3 N at 1.89 to 1.99 Å, where In had 4 N at 2.16 Å (of which 1 N is now 3.00 Å away), and lies 1.0 Å off the site, and one N atom has moved 2.5 Å off its site, and two N have formed a bond of 1.15 Å.", "At a charge of −2 it or the atoms near it can rearrange, but the best such structure that was found misses being stable by 0.69 eV where it comes nearest: it has 4 N at 2.10 Å, where In had 4 N at 2.16 Å.", "By these energies the crystal can't form from N₂ at 1000 K and 1 bar (−1.03 eV for N), so the growth that needs the least of that gas is taken, whether or not it is the best.", "These numbers aren't settled, and are only for information. With the Fermi level at the valence-band top, the formation energy came out at 4.86 eV at a charge of −1.", "The chemical potentials rest on energies at 0 K in r²SCAN, by our DFT code, of the elements, the host and any competing phases, each relaxed within its symmetry and searched for lower magnetic states in small cells. Those phases were picked from lists of known and predicted crystals by earlier calculations and learned potentials' estimates, so one may have been missed. Unmeasured cells that seem to be only the host with a little of the guest weren't counted.", "The potentials depend on a compound of which our lists have no measured structure. If it isn't really so stable, the defect would usually cost less."], "on HSE06": ["Our DFT code then relaxed the perfect cell and five of the defect's structures in HSE06, on the same lattice. The perfect cell's atoms moved by up to 0.01 Å, which gained 0.00 eV, and the defect's structures were given the same moves beforehand. The valence-band top and the gap of 0.68 eV are HSE06's by our DFT code for the crystal's own cell, whose atoms were relaxed likewise, but on a k-mesh and with its symmetry kept. That hardly changed the gap.", "At each structure's end our DFT code searched for a lower electronic state, with the net spin free. The atoms were held in that search, so it can miss a state that is lower only once they have moved. For the states that count it found none more than 0.03 eV lower.", "With r²SCAN, VASP also relaxed the states that are stable or nearly so in a larger supercell, of 140 atoms whose images lie 13.6 Å apart, and corrected them likewise. That changed their energies by +0.08 eV at +2 and +0.14 eV at +1. In that cell they and the perfect crystal were last relaxed with four k-points in place of one, which by itself changed their energies by up to 0.02 eV. HSE06 wasn't run in that cell, and its energies at those charges are given the same changes. Any other charge takes the change of the nearest one that was repeated.", "As the Fermi level rises through the gap, the defect's charge goes from +2 to +1, then 0. (+2/+1) is shallow: no deeper state of its electron was found, and a hydrogen-like model with a calculated band mass of 0.062 free-electron masses binds it by roughly 0.021 eV. (+1/0) is shallow: no deeper state of its electron was found, and a hydrogen-like model with a calculated band mass of 0.062 free-electron masses binds it by under 0.01 eV. No negative state was found to be stable in the gap (though the crossing (+2/−1) lies only 0.19 eV inside the conduction band).", "Counting from the valence-band top, the study from r²SCAN's energies, in the same gap, has (+2/+1) shallow, about 0.021 eV from the conduction-band bottom by a hydrogen-like model; (+1/0) shallow, under 0.01 eV from the conduction-band bottom by a hydrogen-like model.", "At a charge of +2, it has 3 N at 1.90 to 1.95 Å, where In had 4 N at 2.16 Å (of which 1 N is now 2.97 Å away), and lies 1.0 Å off the site, and one N atom has moved 2.5 Å off its site, and two N have formed a bond of 1.11 Å.", "The defect's own relaxation in HSE06 gained 0.12 eV at +2, 0.08 eV at +1, 0.32 eV at 0, 0.17 eV at −1 and 0.06 eV at −2.", "A shallow level's depth isn't the hybrid's own, since the model takes the mass and permittivity that the study in r²SCAN used."], "on DD-RSH-CAM": ["Our DFT code then relaxed the perfect cell and five of the defect's structures in DD-RSH-CAM, on the same lattice. The perfect cell's atoms moved by up to 0.01 Å, which gained 0.00 eV, and the defect's structures were given the same moves beforehand. The valence-band top and the gap of 0.68 eV are DD-RSH-CAM's by our DFT code for the crystal's own cell, whose atoms were relaxed likewise, but on a k-mesh and with its symmetry kept. That hardly changed the gap. DD-RSH-CAM's share of exact exchange falls from 100% at short range to 14% at long range, which is the inverse of the crystal's electronic permittivity, and is half way between at 0.4 Å.", "At each structure's end our DFT code searched for a lower electronic state, with the net spin free. The atoms were held in that search, so it can miss a state that is lower only once they have moved. For the states that count it found none more than 0.03 eV lower.", "With r²SCAN, VASP also relaxed the states that are stable or nearly so in a larger supercell, of 140 atoms whose images lie 13.6 Å apart, and corrected them likewise. That changed their energies by +0.08 eV at +2 and +0.14 eV at +1. In that cell they and the perfect crystal were last relaxed with four k-points in place of one, which by itself changed their energies by up to 0.02 eV. DD-RSH-CAM wasn't run in that cell, and its energies at those charges are given the same changes. Any other charge takes the change of the nearest one that was repeated.", "As the Fermi level rises through the gap, the defect's charge goes from +2 to +1, then 0. (+2/+1) is shallow: no deeper state of its electron was found, and a hydrogen-like model with a calculated band mass of 0.062 free-electron masses binds it by roughly 0.021 eV. (+1/0) is shallow: no deeper state of its electron was found, and a hydrogen-like model with a calculated band mass of 0.062 free-electron masses binds it by under 0.01 eV. No negative state was found to be stable in the gap (though the crossing (+2/−1) lies only 0.43 eV inside the conduction band).", "Counting from the valence-band top, the study from r²SCAN's energies, in HSE06's gap of 0.7 eV, has (+2/+1) shallow, about 0.021 eV from the conduction-band bottom by a hydrogen-like model; (+1/0) shallow, under 0.01 eV from the conduction-band bottom by a hydrogen-like model.", "At a charge of +2, it has 3 N at 1.90 to 1.94 Å, where In had 4 N at 2.16 Å (of which 1 N is now 2.95 Å away), and lies 1.0 Å off the site, and one N atom has moved 2.5 Å off its site, and two N have formed a bond of 1.10 Å.", "The defect's own relaxation in DD-RSH-CAM gained 0.19 eV at +2, 0.12 eV at +1, 0.45 eV at 0, 0.21 eV at −1 and 0.05 eV at −2.", "A shallow level's depth isn't the hybrid's own, since the model takes the mass and permittivity that the study in r²SCAN used."]}, "run_times": ["HSE06 single point, with a search for lower states, in our DFT code (72 atoms): 21 s on one H200.", "HSE06 relaxation, with a search for lower states, in our DFT code (72 atoms): 12 s on one H200.", "HSE06 band edges of the host in our DFT code (4 atoms): 7 s on 16 vCPUs (AMD EPYC).", "HSE06 relaxation of the host's own cell in our DFT code (4 atoms): 11 s on 8 vCPUs (AMD EPYC).", "HSE06 relaxation, with a search for lower states, in our DFT code, 5 runs (72 atoms): 593 to 3,667 s each on 8 vCPUs (AMD EPYC, Intel Xeon).", "DD-RSH-CAM single point, with a search for lower states, in our DFT code (72 atoms): 27 s on one H200.", "DD-RSH-CAM relaxation, with a search for lower states, in our DFT code (72 atoms): 18 s on one H200.", "DD-RSH-CAM band edges of the host in our DFT code, 2 runs (4 atoms): 10 to 19 s each on 16 vCPUs (AMD EPYC, Intel Xeon).", "DD-RSH-CAM relaxation of the host's own cell in our DFT code (4 atoms): 12 s on 8 vCPUs (AMD EPYC).", "DD-RSH-CAM relaxation, with a search for lower states, in our DFT code, 5 runs (72 atoms): 1,580 to 2,158 s each on 8 vCPUs (AMD EPYC, Intel Xeon).", "HSE06 single point of a reference in our DFT code, 2 runs (1 atoms): 15 to 24 s each on 8 vCPUs (AMD EPYC, Intel Xeon).", "r²SCAN single point, with a search for lower states, in our DFT code, 2 runs (72 atoms): 32 to 99 s each on 8 vCPUs (AMD EPYC, Intel Xeon).", "r²SCAN single point of a reference in our DFT code, 2 runs (1 atoms): 5 to 6 s each on 8 vCPUs (AMD EPYC, Intel Xeon)."]}